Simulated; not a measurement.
{"formula": "K2AgSb", "space_group": "Cmcm", "property": "Pockels effect", "method": {"name": "the symmetry of the structure as r²SCAN+rVV10 relaxed it, within 0.03 Å", "program": "dft", "known_error": "It is exact for that structure, but the relaxation can lose a weak distortion, and can't find one that the starting structure's symmetry forbids."}, "notes": ["The values leave out spin–orbit coupling.", "The remaining notes are on the crystal's structure and ground state.", "The gap in r²SCAN+rVV10 is typically 20 to 30% too narrow, by our tests."], "values": {"largest_r_pm_per_V": 0.0, "largest_n3r_pm_per_V": 0.0, "largest_n3r_over_the_permittivity_along_the_field_pm_per_V": 0.0}, "structure": {"cell": {"a": 10.384, "b": 8.283, "c": 6.199}, "sites": [["K", "8g", 0.1719, 0.3526, 0.25], ["Ag", "4a", 0, 0, 0], ["Sb", "4c", 0, 0.7338, 0.25]], "relaxed_in": "r²SCAN+rVV10", "starting_structure": "a measured one from the Crystallography Open Database"}, "ground_state": {"method": "r²SCAN+rVV10", "program": "dft", "energy_above_hull_meV_per_atom": 0, "magnetic_order": "none"}, "notes_on_the_results": {"notes": ["It is zero, since the crystal has an inversion centre.", "The remaining notes are on the crystal's structure and ground state.", "The crystal's relaxation began in space group C222_1 with 8 atoms in the primitive cell, and ended within 0.03 Å of the higher symmetry of space group Cmcm."]}}